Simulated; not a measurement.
{"formula": "MnCoGe", "space_group": "P-62m", "property": "magnetic moments under pressure", "method": {"name": "r²SCAN, from cells of slightly less and more volume with the shape and atoms relaxed, at 0 K", "program": "dft", "known_error": "In our tests of r²SCAN on three strongly magnetic metals, the net moment's fall with pressure was within 12% of the measured one in two of them, but three times too small in YFe₂, and in 29 crystals whose d ln m/d ln V was 1 or more, another meta-GGA found no magnetic order in half, and typically differed by a factor of two in the rest."}, "notes": ["r²SCAN can give V, Cr or Mn moments that are too large, or that the real metal lacks, and may then make it far too soft. In one test, on ten metals in which a third or more of the atoms were of those elements and had at least 1 μB, three bulk moduli were 24 to 43% below the measured ones, and the rest within 18%.", "The remaining notes are on the crystal's structure and ground state.", "r²SCAN puts the magnetic metals Cr, Fe and Co too low in energy beside many of their compounds, so one that has been made can seem unstable, most of all where that element is among its competing phases.", "r²SCAN can give a metal moments that are too large, or that the real one lacks, and can choose the wrong order.", "r²SCAN's large moments on Mn made several metals' volumes over 5% too large in our tests."], "caution": "The crystal's structure or ground state is in some doubt; see the notes after the results.", "structure": {"cell": {"a": 6.737, "c": 2.899}, "sites": [["Mn", "3f", 0.3791, 0, 0], ["Co", "1a", 0, 0, 0], ["Co", "2d", "1/3", "2/3", 0.5], ["Ge", "3g", 0.7103, 0, 0.5]], "relaxed_in": "r²SCAN", "starting_structure": "a calculated one from the Alexandria database"}, "values": {"log_moment_slope_with_log_volume": 0.78, "hydrostatic_bulk_modulus_GPa": 136}, "ground_state": {"method": "r²SCAN", "program": "dft", "energy_above_hull_meV_per_atom": 83, "magnetic_order": "ferromagnetic"}, "notes_on_the_results": {"notes": ["With 2% less and more volume (steps of 0.02 in ln V), and the shape and atoms relaxed, in the same magnetic order, the pressure changes by +2.88 and −2.58 GPa, which is a bulk modulus of 136 GPa. Each 1% of volume changes a by 0.20% and c by 0.59%.", "The integral of the spin density's size, which is 1.61 μB per atom, changes by −1.53% when squeezed and by +1.60% when stretched, so d ln m/d ln V is 0.78. The net moment changes by −0.070 and +0.074 μB per formula unit.", "The remaining notes are on the crystal's structure and ground state.", "The crystal lies 83 meV per atom above another structure of this formula, one built by analogy with a form of MnRhGe, in space group Ima2.", "Another structure of this formula, one from the Materials Project in space group Pnma, lies 62 meV per atom below the crystal."]}, "run_times": {"this_property": ["r²SCAN relaxation in a fixed cell, 5 runs (9 atoms, 1,088 k-points, spin-polarised): from 22 s (3 steps) to 38 s (2 steps) on 16 vCPUs (Intel Xeon), summing to 2.5 min."]}}